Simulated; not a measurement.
{"formula": "La2Au3Si", "space_group": "Fmmm", "property": "optical response and colour of a metal", "method": {"name": "r²SCAN", "program": "dft", "known_error": "In our tests on 21 metals, its reflectance near 633 nm missed the measured one by 4 percentage points in the median, but by 19 to 28 in copper, TiN and AuAl₂, and in an earlier test by 38 in VN."}, "notes": ["The spectrum is that of independent particles, without local fields or spin–orbit coupling. The free electrons' damping isn't calculated, but taken as 0.1 eV. The transitions between bands are smeared by 0.1 eV, and their lifetimes, which would smooth peaks and dips, are left out.", "A reflectance is a flat surface's at normal incidence, and the colour is that of its mirror reflection in daylight. They and ε are means over polarisations. The film is free-standing and has that mean ε, and the sunlight is AM1.5G. The sphere is far smaller than the wavelength, and a value for a range is a mean over photon energy.", "r²SCAN puts the filled d bands of Au too high, so any transitions from them begin too low, in a true metal by some tenths of an eV. r²SCAN misplaces the f levels of La, so the transitions from or to them are unreliable.", "The lowest plasmon is taken as the first energy at which ε₁ rises through zero with an ε₂ under 2, or under 5 if that zero is sharp. The strongest peak of energy loss can lie far higher. Over 8 eV ε₁ often grazes zero, so the plasmon can be many eV wide, and another zero could have counted. Its energy hasn't been tested against measurement."], "structure": {"cell": {"a": 7.885, "b": 9.159, "c": 15.86}, "sites": [["La", "8f", 0.25, 0.25, 0.25], ["La", "8g", 0.2355, 0, 0], ["Au", "8i", 0, 0, 0.1758], ["Au", "16m", 0, 0.2355, 0.4126], ["Si", "8i", 0, 0, 0.3354]], "relaxed_in": "r²SCAN", "starting_structure": "a calculated one from the Alexandria database"}, "values": {"unscreened_plasma_energy_of_free_electrons_eV": 3.07, "least_unscreened_plasma_energy_over_polarisations_eV": 2.58, "polarisation_of_plasmon_and_onset": "along c", "lowest_plasmon_eV": 12.28, "interband_onset_eV": null, "reflectance_percent": {"450 nm": 41, "550 nm": 52, "633 nm": 56, "650 nm": 56}, "permittivity_at_633_nm": {"ε1": -4.7, "ε2": 14}, "interband_ε2": {"0.5 eV": 59, "0.75 eV": 43, "1 eV": 42, "1.25 eV": 26, "1.5 eV": 21, "2 eV": 13, "3 eV": 6.4, "5 eV": 8.6}, "plasmonic_quality_−ε1/ε2_at_633_nm": 0.33, "colour_CIELAB": {"L*": 77, "a*": -2, "b*": 11, "C*": 11}, "sunlight_absorbed_by_an_opaque_piece_percent": 43, "daylight_through_a_10_nm_film_percent": 35, "width_of_hyperbolic_range_eV": 0.0, "absorption_of_a_small_sphere_in_water_um2_per_um3": {"400 to 700 nm": 26, "700 to 1350 nm": 6.1}, "mean_interband_ε2_from_800_to_2500_nm": 37}, "ground_state": {"method": "r²SCAN", "program": "dft", "energy_above_hull_meV_per_atom": 15, "magnetic_order": "none"}, "notes_on_the_results": {"notes": ["The free electrons' plasma energy is 3.07 eV (2.6 along a, 3.2 along b and 3.4 along c). The plasmon is given for light polarised along c, where the crystal conducts best. That polarisation's ε₁ first rises through zero at 3.10 eV, but with an ε₂ of 6.6 that is too damped to count as a plasmon. The lowest zero that is sharp, or has little loss, is the plasmon at 12.28 eV.", "Up to 8 eV, the mean ε₂ of the transitions between bands has a local peak of 9.5 at 4.7 eV. For light polarised along c, the ε₂ of the transitions between bands is already over 1 at 0.3 eV, the lowest energy that is looked at, so no onset is given. A clear window, in which it stays under 1 just above the plasmon, is looked for only where the plasmon lies under 5 eV.", "At 633 nm, depending on the polarisation, it reflects 57% along a, 56% along b and 54% along c, a contrast of 3 points.", "Between 0.5 and 5 eV, a small sphere of it in water absorbs with its most prominent peak at 2.92 eV, where its cross-section for each volume is 37 μm² per μm³ and ε is −1.1 + 7.4i for the polarisation that absorbs most. By 5 eV that cross-section has risen further, to 51. The sphere's plasmon needs ε₁ near −3.5 and a small ε₂.", "From 0.46 eV to 1.00 eV, ε₁ is negative for one polarisation and positive for another, and that is the widest of several such stretches. But to count as hyperbolic it has to be larger in size than ε₂ in both, and no such range is 0.05 eV wide. Within that stretch it comes nearest at 0.76 eV, where ε is 25 + 32i along a, −25 + 50i along b and −16 + 54i along c."]}, "run_times": {"this_property": ["r²SCAN single point with independent-particle optics (12 atoms, 243 k-points, 213 bands, k·p interpolation between the k-points): 4.0 min on 4 vCPUs (AMD EPYC)."]}}